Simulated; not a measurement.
{"property": "capture of carriers at a defect's level", "host": "Hf₀.₅Zr₀.₅O₂ in hafnia's polar orthorhombic form, with Hf and Zr in alternate (001) planes", "formula": "HfZrO4", "space_group": "Pc", "defect": "Al on a site of Hf next to F on a site of O", "symbol": "Al_Hf–F_O", "level": "(-1/-2)", "lies_on": "site 2 of O's 4 kinds (2 Hf and 1 Zr at a mean 2.11 Å in the crystal)", "series": ["Capture at the levels of Al_Hf–F_O in Hf₀.₅Zr₀.₅O₂ in hafnia's polar orthorhombic form, with Hf and Zr in alternate (001) planes", "Capture at the (-1/-2) level of Al_Hf in Hf₀.₅Zr₀.₅O₂ in hafnia's polar orthorhombic form, with Hf and Zr in alternate (001) planes, alone and with a neighbouring defect", "Capture at the (-1/-2) level of F_O in Hf₀.₅Zr₀.₅O₂ in hafnia's polar orthorhombic form, with Hf and Zr in alternate (001) planes, alone and with a neighbouring defect"], "method": "Every value is calculated by DFT, and not measured, in our plane-wave PAW DFT code. Each is under its method's name: the screened hybrid HSE06; DD-r²SCAN, which is r²SCAN with a share of 1/ε∞ = 0.205 of unscreened exact exchange; the middle-range hybrid HISS; or plain r²SCAN, whose gap is too narrow. The cell has 144 sites, on r²SCAN's lattice, with one mean-value k-point and smooth cutoffs centred on 510 eV (HSE06 and HISS) and 570 eV (DD-r²SCAN and r²SCAN). Each charge's start came from a search of many sites, shapes and spins in r²SCAN and HSE06, on an earlier build. HSE06 relaxed those starts. To find two states that a downhill path joins, one charge's structure is then given the other charge and relaxed. Each method relaxed both states at those spins, and followed each along the line through the minima, with closed shells kept unpolarised. Lower electronic states were searched for at both minima's structures, and not at the other points. The points take a looser SCF tolerance than the default, which moved a test's energy by under 0.2 meV. Where the carrier leaves its orbital on the defect, the difference of the two curves is extended as a straight line. Levels have Kumagai and Oba's correction (Phys. Rev. B 89, 195205), and count from that method's own band edges. The ions beyond the cell are added, as a second vibration that a point charge displaces, to the relaxation energies, Huang–Rhys factors, light, barriers and cross-sections. Cross-sections follow Alkauskas, Yan and Van de Walle (Phys. Rev. B 90, 075202), on each method's anharmonic curves. All take HSE06's electron–phonon coupling with the bands within 26 meV of the edge, uncorrected for the cell's charge, and a point charge's Sommerfeld factor at HSE06's harmonic mean mass. That analysis is by our own code. There is no spin–orbit coupling, dispersion term, vibrational entropy or narrowing of the gap by vibrations.", "lab_check": {"result": "This kind missed most of the marks that were set before it was compared with measurements. Only its levels passed. The figures are HSE06's, mostly for Si, Ge and GaN, and no gate oxide or silicon nitride was checked.", "levels": "Passed in HSE06 and DD-r²SCAN, and missed in the other two. 55 of 57 were found, and missed by 0.13 eV on average (10% of the gap), and by up to 0.67. DD-r²SCAN's missed by 0.13, HISS's by 0.18 and r²SCAN's by 0.28. Differences within a host missed by 0.14 eV, which is 90% of their mean size, though those over 0.2 eV had the right sign in 93% of pairs. The only three in oxides (Ga₂O₃ and ZnO) were all about 0.4 eV too shallow (34 to 71% of their depth). HSE06's gaps of GaN and AlN are 8% too narrow, and the other hybrids' 5 to 16% too wide. Oxides' gaps may be further off.", "relaxation_energies": "Missed. 20 were too large by 0.17 eV on average (53% of the measured mean), as an offset and not a factor, and the other hybrids' were larger still. In GaN about 0.07 eV of that comes from how the measured ones are defined. Changes within a host were good to 28%, and those over 0.1 eV had the right sign in 96% of pairs. Ten phonon energies were 37% too low, largely as they leave out the ions beyond the cell.", "light": "Missed. All 16 energies were too low, by 0.45 eV on average (17%; DD-r²SCAN's missed by 12% and HISS's by 11%) and by up to 1.3 in ZnO, though changes over 0.2 eV within a host all had the right sign. Ten widths in GaN were within 11% on average, but their order was unreliable.", "cross_sections": "Missed badly. 30 of 44 got a value. The 16 that release under three times their relaxation energy were off by a median factor of 10, and by up to 10⁵. The other 14 were off by a median factor of about 6,000, and by up to 10¹⁰ or more, nearly all too low, as were all 7 at attractive centres.", "barriers": "Missed. The cross-sections' own had a value for only 11, which missed by 0.02 eV on average, or as much as their size. Of the 16 classical barriers on the curves, 8 were under 0.1 eV, and the rest were 0.12 to 2.3 eV. So a high barrier or a small cross-section here doesn't show that the real capture is slow."}, "known_error": "A random sample, of 69 levels of 25 defects, was repeated in HSE06 in a cell about twice as large, at one k-point. In gaps over 2 eV the levels moved by 0.3% of the gap on average, the relaxation energies by 1.5% of their mean and the barriers by 5% of theirs. In narrower gaps those were 1.3%, 7% and 27%, the last mostly in a few cases. Cross-sections typically moved under twofold, but at worst by over 10⁵ (in Ge). By the later, fuller set of those repeats, about one in nine distances between the minima, and one in seven Huang–Rhys factors, moved by 10% or more. Searching 26 crossings in all coordinates changed their barriers by about 20% of their mean, and lowered 5 by over 0.1 eV. In a small cell, VASP's HSE06 repeated 172 sums of the two relaxation energies to 0.3% of their mean in the wider gaps, and to 0.5% in the narrower. In one more it ended in another electronic state, and was 55% higher. A barrier that rests on an extended curve is rough. Searching 61 defects again, with three times the random moves, found a lower state at 7 of their 183 stable charges (4%).", "definitions": "Q is the mass-weighted distance along the straight line from the higher charge's minimum (x = 0) to the lower's (x = 1). A charge's relaxation energy is its energy at the other's structure above its own minimum. Its phonon energy is from the cell's curvature along Q about that minimum, and its Huang–Rhys factor counts the phonons in its relaxation. A barrier on the curves is the least classical energy at which the two states meet, with the carrier at its band's edge. Tunnelling or a crossing off the line can make a real activation energy far lower, and a repulsive centre's field adds to it. Marcus's is (released − λ)²/4λ, for the mean relaxation energy λ, where the two are within twofold. A capture is inverted if it releases more than the final charge's relaxation energy. Light's energies are vertical ones, between the level and that band's edge. They're given where they lie in the gap and both charges keep the carrier on the defect, and don't show that it glows. A width is at half height, for a Gaussian. It takes one vibration along the line for all those in the cell, and so is narrower than they would give wherever soft and stiff ones both take part. A cross-section is for direct capture by many phonons alone, into one final structure, and is the coefficient over √(3kT/m), with the density-of-states mass. It leaves out capture through excited or hydrogen-like states, other vibrations, Auger capture and light, so a real one can be far larger. The carrier is taken to be in its band, though many oxides trap holes by themselves. A host's atom between the sites, with an empty site beside it, has sometimes just swung aside by about 1 Å, with its bonds whole. A small v is a vacancy.", "notes_with_values_in_HSE06_unless_they_name_another_method": ["In this host HSE06 traps a hole with no defect, about 0.35 eV from its band's edge. So a defect binds one only by as much as its level is deeper than that.", "Some of these results are doubtful; see the notes after them."], "band_gap_eV": {"HSE06": 5.62, "DD-r²SCAN": 6.33, "HISS": 6.49, "r²SCAN": 4.47}, "level_above_valence_band_eV": {"HSE06": 5.44, "DD-r²SCAN": 5.93, "HISS": 6.29, "r²SCAN": 4.63}, "distance_between_the_minima_u½Å": {"HSE06": 4.2, "DD-r²SCAN": 4.35, "HISS": 4.67, "r²SCAN": 3.92}, "longest_move_of_an_atom_Å": {"HSE06": 0.4, "DD-r²SCAN": 0.41, "HISS": 0.45, "r²SCAN": 0.38}, "part_of_each_relaxation_energy_from_ions_beyond_the_cell_eV": 0.29, "states": [{"charge": -1, "net_spin_μB": 1, "structure_in_HSE06": "One Al lies 0.37 Å from a 7-fold site of Hf, with 5 O at 1.89 to 2.00 Å and 1 F at 1.93 Å. One F lies 0.38 Å from a 3-fold site of O, with 1 Al at 1.93 Å, 1 Hf at 2.40 Å, 9 O at 2.54 to 3.08 Å and 1 Zr at 2.56 Å. Those two atoms are 1.93 Å apart. Only an atom's twelve nearest neighbours are counted, and others may be as near as the last.", "relaxation_energy_eV": {"HSE06": 1.14, "DD-r²SCAN": 1.19, "HISS": 1.31, "r²SCAN": 0.93}, "phonon_energy_meV": {"HSE06": 20, "DD-r²SCAN": 20, "HISS": 21, "r²SCAN": 15}, "Huang_Rhys_factor": {"HSE06": 46.0, "DD-r²SCAN": 48.0, "HISS": 52.0, "r²SCAN": 45.0}}, {"charge": -2, "net_spin_μB": 0, "structure_in_HSE06": "One Al lies 0.37 Å from a 7-fold site of Hf, with 5 O at 1.89 to 2.01 Å and 1 F at 1.90 Å. One F lies 0.40 Å from a 3-fold site of O, with 1 Al at 1.90 Å, 1 Hf at 2.39 Å, 9 O at 2.56 to 3.04 Å and 1 Zr at 2.65 Å. Those two atoms are 1.90 Å apart. Of the host's other atoms, these have drawn together: O–Zr from 3.23 to 2.50 Å. Only an atom's twelve nearest neighbours are counted, and others may be as near as the last.", "relaxation_is_a_rough_one_from_an_extended_curve_in": "r²SCAN", "relaxation_energy_eV": {"HSE06": 0.78, "DD-r²SCAN": 0.88, "HISS": 1.05, "r²SCAN": 0.48}, "phonon_energy_meV": {"HSE06": 22, "DD-r²SCAN": 23, "HISS": 25, "r²SCAN": 19}, "Huang_Rhys_factor": {"HSE06": 26.0, "DD-r²SCAN": 29.0, "HISS": 34.0, "r²SCAN": 14.0}}], "electron_capture": {"reaction": "Al_Hf–F_O(-1) + e⁻ → Al_Hf–F_O(-2)", "centre": "repulsive", "energy_released_eV": {"HSE06": 0.18, "DD-r²SCAN": 0.4, "HISS": 0.2, "r²SCAN": -0.16}, "Marcus's_barrier_eV": {"HSE06": 0.16, "DD-r²SCAN": 0.1, "HISS": 0.2, "r²SCAN": 0.27}, "absorbed_light_that_frees_the_carrier_eV": {"HSE06": 1.32, "DD-r²SCAN": 1.59, "HISS": 1.51, "r²SCAN": 0.76}, "direct_multiphonon_cross_section_at_300_K_cm²": {"HSE06": 6.5e-19, "DD-r²SCAN": 1.3e-17, "HISS": 3e-20, "r²SCAN": 5.1e-21}, "its_range_among_the_hybrids_in_decades": 2.6, "in_HSE06": {"coupling_eV_per_u½Å": 0.024, "coupling_taken_at": "Al_Hf–F_O(-2)", "Sommerfeld_factor_at_300_K": 0.015, "coefficient_at_300_K_cm³_per_s": 5.7e-12, "cross_section_cm²": {"150 K": 4e-21, "450 K": 5.7e-18}, "its_activation_energy_near_300_K_eV": 0.16}}, "hole_capture": {"reaction": "Al_Hf–F_O(-2) + h⁺ → Al_Hf–F_O(-1)", "centre": "attractive", "energy_released_eV": {"HSE06": 5.44, "DD-r²SCAN": 5.93, "HISS": 6.29, "r²SCAN": 4.63}, "barrier_on_the_curves_eV": {"HSE06": "over 2.5", "DD-r²SCAN": "over 2.5", "HISS": "over 2.5", "r²SCAN": "over 2.5"}, "Marcus's_barrier_eV": {"HSE06": "over 2.5", "DD-r²SCAN": "over 2.5", "HISS": "over 2.5", "r²SCAN": "over 2.5"}, "emitted_light_eV": {"HSE06": 4.3, "DD-r²SCAN": 4.74, "HISS": 4.98, "r²SCAN": 3.7}, "its_width_at_0_K_eV": {"HSE06": 0.48, "DD-r²SCAN": 0.48, "HISS": 0.49, "r²SCAN": 0.47}, "doubts_on_the_cross_section": "In HSE06 the capture releases over three times its relaxation energy, where one vibration gives far too little, and other routes usually take over. An attractive centre often captures much faster through its hydrogen-like states.", "direct_multiphonon_cross_section_at_300_K_cm²": {"HSE06": "under 1e-24", "DD-r²SCAN": "under 1e-24", "HISS": "under 1e-24", "r²SCAN": "under 1e-24"}, "in_HSE06": {"coupling_eV_per_u½Å": 0.013, "coupling_taken_at": "Al_Hf–F_O(-2)", "Sommerfeld_factor_at_300_K": 18.0}}, "agreement_between_methods": {"the_level_lies": {"in the gap's upper half": "HSE06, DD-r²SCAN and HISS", "outside the gap": "r²SCAN"}, "the_lower_barrier_on_the_curves_is": {"the electron's": "HSE06, DD-r²SCAN, HISS and r²SCAN"}, "the_electron's_capture_is": {"not inverted": "HSE06, DD-r²SCAN, HISS and r²SCAN"}, "the_hole's_capture_is": {"inverted": "HSE06, DD-r²SCAN, HISS and r²SCAN"}, "range_of_λ_among_the_hybrids_as_percent_of_its_mean": 21}, "atoms_in_HSE06": {"orbital_that_takes_the_carrier": "By Löwdin's projections at x = 0.5 and one k-point, which can make like atoms differ, it has 36% on Zr1 (mostly d), 19% on Hf3 (mostly d) and 8% on Hf4 (mostly d), and 18% on the half of the atoms that is furthest from the defect.", "bonds_and_near_distances_that_change_most_Å_from_-1_to_-2": ["O10–Zr3 3.034 → 2.498", "O9–Hf3 2.326 → 2.544", "Hf2–O11 2.310 → 2.432", "O12–Zr3 2.143 → 2.248", "Zr1–F1 2.558 → 2.647", "Zr3–O13 2.309 → 2.387"], "columns": "atom | place at x = 0, in Å from the defect's middle | move to x = 1, in Å | moments at x = 0 and 1, in μB | Bader charges likewise", "nearest_atoms": ["Al1 | 0.55 -0.68 0.41 | 0.00 0.01 0.00 | 0.00 0.00 | 2.60 2.60", "F1 | -0.55 0.68 -0.41 | 0.01 -0.01 0.03 | 0.01 0.00 | -0.89 -0.89", "O1 | 0.82 0.34 1.99 | 0.00 0.01 0.00 | 0.00 0.00 | -1.45 -1.45", "O2 | 1.60 -1.95 1.45 | 0.00 0.01 -0.03 | 0.00 0.00 | -1.45 -1.46", "O3 | 1.97 0.34 -0.47 | 0.02 -0.01 0.01 | 0.00 0.00 | -1.45 -1.45", "O4 | -0.95 -1.62 1.28 | -0.01 0.01 0.00 | 0.00 0.00 | -1.46 -1.46", "O5 | 1.20 -1.93 -1.00 | 0.00 0.00 -0.01 | 0.00 0.00 | -1.47 -1.47", "Hf1 | -2.42 2.04 0.24 | 0.01 -0.01 -0.01 | 0.00 0.00 | 2.77 2.77", "Zr1 | -0.03 2.07 -2.49 | -0.02 0.00 -0.08 | 0.51 0.00 | 2.36 2.17", "O6 | -3.22 0.37 -0.56 | 0.00 -0.02 0.04 | 0.00 0.00 | -1.38 -1.38", "O7 | -1.31 3.23 -1.06 | 0.01 -0.01 0.00 | 0.01 0.00 | -1.40 -1.40", "O8 | -1.83 1.05 1.99 | 0.00 0.00 0.00 | 0.00 0.00 | -1.36 -1.36", "O9 | 1.33 -2.01 3.98 | -0.03 0.04 -0.05 | 0.00 0.00 | -1.39 -1.38", "Zr2 | -2.68 4.39 -2.34 | -0.03 -0.01 -0.01 | 0.03 0.00 | 2.73 2.71", "Hf2 | 5.54 -5.71 5.24 | -0.02 0.10 0.03 | 0.01 0.00 | 2.77 2.72", "Hf3 | 2.96 -3.03 5.29 | 0.14 -0.02 0.06 | 0.10 0.00 | 2.73 2.44", "O10 | 4.60 -4.13 4.39 | -0.18 -0.21 -0.29 | 0.03 0.00 | -1.39 -1.41", "Zr3 | 2.59 -5.68 2.73 | 0.07 0.10 0.10 | 0.01 0.00 | 2.74 2.73", "Hf4 | 0.29 4.38 -4.91 | -0.01 -0.07 0.00 | 0.05 0.00 | 2.76 2.70", "O11 | 3.93 -6.75 3.95 | -0.04 -0.09 0.00 | 0.00 0.00 | -1.39 -1.37", "O12 | 1.56 -7.05 1.44 | 0.04 0.03 0.03 | 0.00 0.00 | -1.39 -1.40", "O13 | 4.18 -6.71 1.42 | 0.04 0.00 0.01 | 0.00 0.00 | -1.39 -1.39"]}, "curves_in_HSE06": {"columns": "x | Q in u½Å | the cell's energy in eV above its own minimum, of Al_Hf–F_O(-1) | of Al_Hf–F_O(-2). Brackets mark a point that the curve leaves out, as one charge's electrons are changing their state there or before it, and a dash one that wasn't obtained.", "points": ["-1.56 | -6.54 | 2.676 | –", "-1.19 | -4.98 | 1.421 | –", "-0.81 | -3.38 | 0.623 | (1.018)", "-0.41 | -1.74 | 0.154 | (0.692)", "0.00 | 0.00 | 0.000 | 0.492", "0.25 | 1.05 | 0.052 | 0.342", "0.50 | 2.10 | 0.205 | 0.184", "0.75 | 3.15 | 0.467 | 0.054", "1.00 | 4.20 | 0.854 | 0.000", "1.42 | 5.96 | 1.869 | 0.223", "1.67 | 6.99 | 2.756 | 0.639", "1.93 | 8.12 | 4.073 | 1.446", "2.19 | 9.18 | 5.751 | 2.658"]}, "host_crystal": {"primitive_cell_Å": ["0.0000 5.0511 0.0000", "-0.0077 0.0000 5.0781", "5.2654 0.0000 -0.0080"], "supercell_matrix": [[-2, 1, -1], [1, -2, -1], [-1, -2, 1]], "nearest_image_Å": 12.5, "means_over_directions_in_r²SCAN": {"optical_permittivity": 4.88, "static_permittivity": 23.6, "mean_longitudinal_optical_phonon_meV": 83}, "masses_of_one_band_and_valley_in_HSE06": {"electron": {"density_of_states": 1.8, "harmonic_mean": 1.8}, "hole": {"density_of_states": 2.5, "harmonic_mean": 1.7}}}, "notes_on_the_results": {"notes_with_values_in_HSE06_unless_they_name_another_method": ["At the other charge's structure Al_Hf–F_O(-2) has a lower electronic state than the one whose values are given: by 0.21 eV in HSE06 (net spin 0 μB), 0.31 eV in DD-r²SCAN (net spin 0 μB) and 0.45 eV in HISS (net spin 0 μB).", "In r²SCAN the level lies outside the gap, so one of the two charges would give up its carrier to a band.", "With no defect, this host traps electrons in HSE06, and this level is little deeper than that, if at all. "]}, "run_times": ["HSE06 relaxation and search for lower electronic states in our DFT code, 3 runs (144 atoms): 33 to 39 s each on one H100.", "HSE06 in our DFT code: both charges' relaxations, the points of both curves, and the searches for lower electronic states (144 atoms): 290 s on one H100.", "HSE06 relaxation of the perfect supercell, and band edges in the primitive cell, in our DFT code (144 atoms): 24 s on one H200.", "HSE06 electron–phonon couplings with the band edges in our DFT code (144 atoms): 65 s on one H100.", "DD-r²SCAN in our DFT code: both charges' relaxations, the points of both curves, and the searches for lower electronic states (144 atoms): 322 s on one H100.", "DD-r²SCAN relaxation of the perfect supercell, and band edges in the primitive cell, in our DFT code (144 atoms): 31 s on one H200.", "HISS in our DFT code: both charges' relaxations, the points of both curves, and the searches for lower electronic states (144 atoms): 404 s on one H100.", "HISS relaxation of the perfect supercell, and band edges in the primitive cell, in our DFT code (144 atoms): 34 s on one H200.", "r²SCAN in our DFT code: both charges' relaxations, the points of both curves, and the searches for lower electronic states (144 atoms): 1,122 s on 32 vCPUs (Intel Xeon 6975P-C).", "r²SCAN relaxation of the perfect supercell, and band edges in the primitive cell, in our DFT code (144 atoms): 30 s on 32 vCPUs (AMD EPYC)."]}